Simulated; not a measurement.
{"formula": "Y5MgAl4", "space_group": "P4/mmm", "property": "Bader charges", "method": {"name": "r²SCAN, with Bader's analysis of the density", "program": "our DFT code", "known_error": "In our tests on over 100 crystals, our DFT code's and VASP's mean charges of an element differed by 0.01 e in the median, and by about 0.3 e at most, in perchlorates, where our DFT code's match a calculation with all the electrons."}, "notes": ["Sites are numbered by element in the order of the structure's list, and are given only where an element's atoms differ by 0.05 e or more.", "A Bader charge is not an oxidation state: in a salt it's usually smaller, and in an alloy it also counts how the atoms share the space.", "Our own script averages the atoms' charges, and gives any maximum of the density on a bond between two like atoms of a non-metal or metalloid to those atoms.", "Electrons between the atoms, as in an electride, count as an atom's unless the density has a maximum there."], "structure": {"cell": {"a": 3.642, "c": 18.218}, "sites": [["Y", "1a", 0, 0, 0], ["Y", "2g", 0, 0, 0.1951], ["Y", "2g", 0, 0, 0.3912], ["Mg", "1d", 0.5, 0.5, 0.5], ["Al", "2h", 0.5, 0.5, 0.0974], ["Al", "2h", 0.5, 0.5, 0.2949]], "relaxed_in": "r²SCAN", "starting_structure": "a calculated one from the Alexandria database"}, "values": {"mean_charges_e": {"Y": 1.3, "Mg": -0.5, "Al": -1.49}, "charges_of_unlike_sites_e": {"Y1": 1.35, "Y2": 1.36, "Y3": 1.21, "Al1": -1.36, "Al2": -1.63}, "mean_basin_volumes_Å3": {"Y": 18.7, "Mg": 25.3, "Al": 30.7}}, "ground_state": {"method": "r²SCAN", "program": "our DFT code", "energy_above_hull_meV_per_atom": 33, "magnetic_order": "none"}, "run_times": {"this_property": ["Our DFT code, r²SCAN single point with Bader charges (10 atoms, 392 k-points): 19 s on 4 vCPUs (AMD EPYC)."]}}